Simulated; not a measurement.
{"formula": "InRhPuO6", "space_group": "P-31c", "property": "effective masses", "method": {"name": "r²SCAN without spin–orbit coupling or phonons, as the bare bands' conductivity masses, averaged over each edge's carriers at 300 K", "program": "The DFT code and BoltzTraP2 26.3.1"}, "notes": ["A carrier's mass is the harmonic mean over directions.", "The distance to the next band is the least at one k-point, among the states within 0.1 eV of the edge.", "The moments are held in their order, which a real crystal may have lost at 300 K. Another order, even of nearly the same energy, can halve or double a heavy mass.", "Values are capped at 50 mₑ. A heavier mass is only rough, and the interpolation's noise can make it far too light.", "In reality an actinide's 5f bands are much changed by spin–orbit coupling and by correlation, which are left out, so the figures for any edge that is made of them are only a rough guide.", "The remaining notes are on the crystal's structure and ground state.", "A partly filled 5f shell has several states in r²SCAN, and a calculation can end in one that is up to 0.1 eV per atom above the lowest, with another gap and another ranking of the magnetic orders.", "r²SCAN puts the filled 5f levels of plutonium too high and the empty ones too low, so the real gap may be much wider than r²SCAN's, as it was by 1.5 to 2 eV in our tests of three dioxides.", "The ground state's two gaps alone don't show whether spin–orbit coupling has inverted the bands.", "With spin–orbit coupling a gap in r²SCAN is usually too narrow, unless the bands are inverted, so it needn't be nearer the real one than the gap without.", "r²SCAN can choose the wrong magnetic order, or give one to a crystal that really has none."], "caution": "Some of these results are doubtful; see the notes after them.", "structure": {"cell": {"a": 5.211, "c": 9.488}, "sites": [["In", "2b", 0, 0, 0], ["Rh", "2c", "1/3", "2/3", 0.25], ["Pu", "2d", "2/3", "1/3", 0.25], ["O", "12i", 0.0109, 0.3491, 0.1306]], "relaxed_in": "r²SCAN", "starting_structure": "a calculated one from the Alexandria database"}, "values": {"electron_mass_mₑ": "over 50", "electron_masses_by_direction_mₑ": {"in the ab plane": 34, "along c": "over 50"}, "electron_density_of_states_mass_mₑ": 31, "effective_density_of_conduction_states_at_300_K_per_cm3": 4.3e+21, "conduction_bottom_at": "M", "distance_to_the_next_conduction_band_of_its_spin_eV": 0.0, "hole_mass_mₑ": 5.9, "hole_masses_by_direction_mₑ": {"in the ab plane": 3.9, "along c": "over 50"}, "hole_density_of_states_mass_mₑ": 6.1, "effective_density_of_valence_states_at_300_K_per_cm3": 3.7e+20, "valence_top_at": "A", "distance_to_the_next_valence_band_of_its_spin_eV": 0.38}, "ground_state": {"method": "r²SCAN", "program": "dft", "energy_above_hull_meV_per_atom": 99, "magnetic_order": "antiferromagnetic", "kind_of_order_is_decided_in_this_method": false}, "notes_on_the_results": {"notes": ["Spin–orbit coupling, which is left out, takes much of r²SCAN's gap, so the real masses may be far from these, and even several times lighter.", "Electrons, whose edge lies at M: 33.7 mₑ in the ab plane and 3100 along c, with a harmonic mean of 50. Their density-of-states mass, with all bands and valleys, is 30.9 mₑ. At the edge's own wavevector, the next band of its spin lies 0.14 eV higher. Among the states within 0.1 eV of the edge, that vertical distance falls to zero.", "Holes, whose edge lies at A: 3.94 mₑ in the ab plane and 440 along c, with a harmonic mean of 5.88. Their density-of-states mass, with all bands and valleys, is 6.05 mₑ. At the edge's own wavevector, the next band of its spin lies 0.53 eV lower. Among the states within 0.1 eV of the edge, that vertical distance falls to about 0.38 eV.", "HSE06 puts the conduction bottom at L, so the electrons' masses may differ from these.", "The gap of these bands, 0.53 eV, is well under HSE06's, 1.80, but HSE06 can overstate the gaps of such compounds, so either may be the nearer.", "The real crystal may be a metal, without these band edges.", "The interpolation failed our checks on a uniform k-mesh of 320 points, so these masses are from one of 726, with any finer points near the band edges.", "The remaining notes are on the crystal's structure and ground state.", "The ground state's moments on plutonium are the spins alone, without the orbital moments that spin–orbit coupling brings. The real moments on plutonium, and their order, may be quite different, or they may vanish.", "The magnetic order is undecided, since the states that were compared may fill their orbitals differently."], "on_the_method": {"known_error": "We have no test on magnets or on bands as narrow as its electrons' and holes', whose masses depend strongly on the functional, and whose real carriers often hop as small polarons."}}, "run_times": {"this_property": ["r²SCAN single point with band energies, 10 runs (18 atoms, 196 k-points, spin-polarised): from 25 s (bands at 40 k-points) to 4.5 min (bands at 84 k-points) on 16 vCPUs, summing to 17 min.", "BoltzTraP2, band interpolation and Boltzmann transport, 2 runs (18 atoms, 10 bands): 7 s (272 irreducible k-points) and 8 s (48 irreducible k-points) on 4 vCPUs (AMD EPYC).", "Together these used 4.6 vCPU-hours."]}}